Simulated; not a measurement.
{"formula": "Ti2PdPt3", "space_group": "Cmmm", "property": "relaxed structure and formation energy", "method": {"name": "r²SCAN", "program": "our DFT code", "known_error": "On alloys and other crystals with few anions or none in our tests, it missed measured formation enthalpies by 0.05 eV per atom and volumes by 1.5% on average. Its competing phases and elements may have used any of our builds. Put on one zero, their energies agreed within 0.13 meV per atom in nine of ten, but about one magnetic run in fifty ended in another state."}, "notes": ["A learned potential took the relaxation's first steps, and DFT finished it. No distortion of lower symmetry was looked for, except any that an order of spins or orbitals brings, so the crystal may be unstable against one.", "The values with spin–orbit coupling rest on a further run, with no atom moved and the spins started along c. All the others leave it out. In our tests on six compounds, our DFT code and VASP differed by 0.01 eV per atom on average in the coupling's effect on the formation energy.", "The hull is built from a list of measured and predicted phases of these elements, in the same method. Most of those were relaxed by a learned potential and then loosely by DFT, which in a few left the potential's cell as it was.", "In our tests the cohesive energies of 22 transition metals missed by 0.4 eV per atom on average, and a compound carries its elements' errors in proportion.", "The states at the Fermi level are averaged over about 0.1 eV.", "A label such as Pt1 counts that element's sites, in the structure's order.", "The formation energy is relative to ω-Ti (lower in r²SCAN than its usual form), fcc Pd (ferromagnetic in r²SCAN, unlike the real metal; the moments lower that metal by about 10 meV per Pd atom) and fcc Pt.", "Our list of phases has no other structure of this formula, so none was compared.", "r²SCAN can give a metal moments that are too large, or that the real one lacks, and can choose the wrong order."], "values": {"formation_energy_eV_per_atom": -0.885, "energy_above_hull_meV_per_atom": 54, "cohesive_energy_eV_per_atom": 5.97, "band_gap_eV": 0.0, "states_at_fermi_level_per_eV_per_atom": 0.54, "unenhanced_sommerfeld_coefficient_mJ_per_K2_per_mol_of_atoms": 1.26, "density_g_per_cm3": 14.41, "volume_Å3_per_atom": 15.13, "magnetic_order": "ferromagnetic", "kind_of_order_is_decided_in_this_method": true, "net_moment_μB_per_formula_unit": 1.27, "formation_energy_with_spin_orbit_eV_per_atom": -0.871, "band_gap_with_spin_orbit_eV": 0.0, "states_at_fermi_level_with_spin_orbit_per_eV_per_atom": 0.55, "dimensions_of_bonding": 3, "is_polar": false, "nearest_neighbours_Å": {"Ti–Pt": 2.72, "Pd–Pt": 2.76}, "neighbours": {"Ti": "8 Pt (2 at 2.72, 4 at 2.76 and 2 at 2.78 Å), 2 Pd at 2.77 Å and 2 Ti at 2.88 Å [cuboctahedron]", "Pd": "8 Pt (4 at 2.76 and 4 at 2.78 Å) and 4 Ti at 2.77 Å [cuboctahedron]", "Pt1": "4 Ti at 2.72 Å, 4 Pd at 2.76 Å and 4 Pt at 2.82 Å [cuboctahedron]", "Pt2": "6 Ti (4 at 2.76 and 2 at 2.78 Å), 4 Pt (2 at 2.76 and 2 at 2.82 Å) and 2 Pd at 2.78 Å [cuboctahedron]"}, "shortest_distances_of_other_pairs_Å": {"Pd–Pd": 3.85}, "lowest_mixture_of_other_formulas": [{"formula": "Ti3Pt5", "space_group": "Ibam", "share_of_atoms": 0.667, "formation_energy_eV_per_atom": -1.021, "structure_is_from": "the Materials Project"}, {"formula": "Ti4Pd9Pt3", "space_group": "Pm", "share_of_atoms": 0.222, "formation_energy_eV_per_atom": -0.748, "structure_is_from": "our own calculations"}, {"formula": "Ti2Pd3Pt3", "space_group": "P6_3/mmc", "share_of_atoms": 0.111, "formation_energy_eV_per_atom": -0.826, "structure_is_from": "our own calculations"}], "energy_above_that_mixture_meV_per_atom": 54}, "structure": {"cell": {"a": 3.966, "b": 11.89, "c": 3.849}, "sites": [["Ti", "4i", 0, 0.338, 0], ["Pd", "2a", 0, 0, 0], ["Pt", "2c", 0.5, 0, 0.5], ["Pt", "4j", 0, 0.169, 0.5]], "relaxed_in": "r²SCAN", "before_relaxation": {"source": "a calculated one from the Alexandria database", "space_group": "Cmmm", "cell": {"a": 4.007, "b": 11.968, "c": 3.859}, "sites": [["Ti", "4i", 0, 0.339, 0], ["Pd", "2a", 0, 0, 0], ["Pt", "2c", 0.5, 0, 0.5], ["Pt", "4j", 0, 0.1699, 0.5]]}}, "run_times": {"relaxation_and_ground_state": ["The learned potential PET-MAD, first guess at the structure, which DFT may not use (6 atoms): 11 s on 4 vCPUs (AMD EPYC).", "Our DFT code, r²SCAN single point, 10 runs: from 8 s (6 atoms, 324 k-points, light settings) to 42 s (12 atoms, 200 k-points, spin-polarised, light settings) on 4 vCPUs (AMD EPYC), summing to 3.0 min.", "Our DFT code, r²SCAN single point, 7 runs (spin-polarised): from 9 s (6 atoms, 1,080 k-points) to 35 s (12 atoms, 480 k-points) on 16 vCPUs (AMD EPYC), summing to 2.2 min.", "Our DFT code, r²SCAN relaxation, 4 runs (spin-polarised): from 14 s (6 atoms, 400 k-points, 6 steps) to 32 s (12 atoms, 200 k-points, 6 steps) on 16 vCPUs (AMD EPYC), summing to 78 s.", "Our DFT code, r²SCAN single point, 4 runs (spin-polarised, light settings): from 47 s (12 atoms, 189 k-points) to 83 s (12 atoms, 200 k-points) on 4 vCPUs (AMD EPYC), summing to 4.3 min.", "Our DFT code, r²SCAN single point with band energies (6 atoms, 1,080 k-points, bands at 375 k-points, spin-polarised): 17 s on 16 vCPUs (AMD EPYC).", "Our DFT code, r²SCAN single point with density of states (6 atoms, 192 k-points, 1,536-point k-mesh for the density of states, spin-polarised): 10 s on 16 vCPUs (AMD EPYC).", "Our DFT code, r²SCAN+SOC single point with density of states (6 atoms, 192 k-points, 1,536-point k-mesh for the density of states): 27 s on 16 vCPUs (AMD EPYC).", "Together these used 1.7 vCPU-hours."]}}